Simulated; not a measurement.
{"formula": "Ca2Hf7O16", "space_group": "R-3", "property": "point defect", "of": {"defect": "interstitial H"}, "method": {"name": "r²SCAN supercell at one k-point, searched from several starting structures in PBEsol, corrected for its size, and set against HSE06's band edges", "program": "VASP 6.6.1, with our DFT code for the band edges and the permittivity, and pydefect 0.10.1 for the correction", "known_error": "Hydrogen's levels were 0.07 eV from measured ones on average in eight semiconductors, though in wide gaps it came out deep where a shallow state is also seen; formation energies were 0.5 eV off for Schottky and Frenkel pairs, nearly all in halides, and a like calculation of neutral oxygen vacancies was 0.8 eV off."}, "notes": ["Charges from +1 to −1 were calculated, in a supercell of 75 atoms whose images lie 9.5 Å apart. There, at one mean-value k-point, away from Γ, VASP relaxed eleven defect structures with PBEsol, and then, with r²SCAN, the best at each charge that the defect held. A relaxation stops, often at its first step in the second functional, once it is predicted to gain under 4 meV more in the first or 8 meV in the second, and that gain is counted. One that runs out of steps may have up to 50 meV left. The size correction (after Kumagai and Oba) uses a static permittivity of 18.3 to 18.9 by axis.", "Only its likeliest places were calculated, so a lower one may have been missed. Only the nearest neighbours are listed, so longer bonds may be left out. HSE06 often makes so wide a gap too narrow, by a few tenths of an eV or, in the widest, by over 2 eV, so levels may lie further from one edge or both than is given, and one just inside the true gap may be missed. The edges' error also passes into the formation energies of charged states, and of those with a shallow or localised carrier.", "The remaining notes are on the crystal's structure and ground state.", "The gap in r²SCAN is typically 20 to 30% too narrow, by our tests."], "caution": "Some of these results are doubtful; see the notes after them.", "structure": {"cell": {"a": 6.327, "c": 26.355}, "sites": [["Ca", "6c", 0, 0, 0.3333], ["Hf", "3a", 0, 0, 0], ["Hf", "18f", 0.0016, 0.3725, 0.8859], ["O", "6c", 0, 0, 0.238], ["O", "6c", 0, 0, 0.4263], ["O", "18f", 0.0076, 0.2882, 0.9596], ["O", "18f", 0.0135, 0.2876, 0.1361]], "relaxed_in": "r²SCAN", "starting_structure": "a calculated one from the Materials Project"}, "values": {"host_band_gap_eV": 5.98, "stable_charges": [1, -1], "further_charges_may_be_stable": true, "transition_levels": [{"charges": "+1/-1", "above_valence_band_eV": 3.4, "below_conduction_band_eV": 2.58}], "formation_energy_with_fermi_level_at_valence_band_top_eV": {"+1": -1.75, "-1": 5.04}, "formation_energy_with_fermi_level_in_mid_gap_eV": 1.23, "growth_for_these_energies": {"favours_the_defect": "most", "chemical_potentials_from_elements_at_0_K_eV": {"H": -0.71}, "in_equilibrium_with": ["H₂ gas at 1000 K and 1 bar"]}}, "ground_state": {"method": "r²SCAN", "program": "our DFT code", "energy_above_hull_meV_per_atom": 3, "magnetic_order": "none"}, "notes_on_the_results": {"notes": ["Aligned by the mean electrostatic potential, HSE06's valence-band top lies 0.70 eV below r²SCAN's, and its conduction-band bottom 0.42 eV above r²SCAN's, whose gap is 4.86 eV with the supercell's settings. These values leave out spin–orbit coupling, which hardly changes the ground state's gap. Unless it is said below, a deep level stays put while those edges move, so its depth changes by that edge's shift.", "The level (+1/−1) is where those two charges cross, but the charge 0 may be stable between them, since the search for a trapped electron found only one that has at most a quarter of its orbital on any one atom, and whose depth this method can't give. Such a carrier can still be a small polaron that one atom shares with its neighbours. By r²SCAN or r²SCAN+rVV10, with the self-interaction taken out, most that we examined had over two thirds of their orbital on seven atoms. The charge of −1 may not be stable at all, since the state at a charge of 0 may lie lower.", "At a charge of +1, it has 1 O at 0.98 Å. At a charge of −1, it has 8 O at 2.21 to 2.43 Å and 6 Hf at 2.33 to 2.39 Å.", "These further numbers aren't settled. A state at a charge of 0 isn't counted, since a carrier might trap itself more deeply. If it is counted, then by r²SCAN's own states, at +1, 0 and −1, the metastable (+1/0) lies 1.38 eV below the conduction-band bottom. At a charge of 0 the search for a trapped electron found one that is bound by 1.50 eV, but only 18% of it lies on its leading atom. The distortion that traps the electron costs 1.25 eV, so that its light would peak at 3.23 eV.", "H₂ is taken as no richer than at 1000 K and 1 bar, and all else is at 0 K. Steam and hydrogen's other gaseous compounds are counted only as solids at 0 K, so in a crystal that hydrogen reduces easily the true formation energy is higher. With the Fermi level less than 1.75 eV above the valence-band top, or less than 0.93 eV below the conduction-band bottom, its energy is below zero, so it would form until it had pushed the Fermi level back."]}, "run_times": {"this_property": ["Our DFT code, r²SCAN single point (25 atoms, 32 k-points): 12 s on 4 vCPUs (Intel Xeon 6975P-C).", "Our DFT code, HSE06 single point with band energies (25 atoms, 25 k-points, bands at 2 k-points): 86 s on 16 vCPUs (AMD EPYC).", "Our DFT code, r²SCAN single point with band energies (25 atoms, 81 k-points, bands at 4 k-points): 24 s on 4 vCPUs (Intel Xeon 6975P-C).", "Our DFT code, r²SCAN DFPT Γ-point phonons, permittivity and Born charges with their ground state (25 atoms, 32 k-points, further k-points of its own for the field's response): 3.0 min on 4 vCPUs (AMD EPYC 9R45).", "pydefect, finite-size charge corrections, 16 runs: 2 to 3 s each on 4 vCPUs (AMD EPYC), summing to 39 s.", "Its runs, timed or not, include those on the perfect crystal, and any on an element, but not those behind its hull of competing phases."]}}